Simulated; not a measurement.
{"material": "amorphous Si₆₅Al₂₃Ba₁₂ oxynitride with 19% N", "nominal_atomic_percent": {"Al": 8.81, "Ba": 4.59, "N": 11.73, "O": 49.99, "Si": 24.89}, "how_its_cells_were_made": "The learned potential PET-MAD-S 1.6 cooled 6 melts of about 98 atoms (starting temperature 3700 to 4300 K) at 81 to 95 K/ps, with its pressure corrected to DFT's, to 45% of their starting temperature, and then to 300 K in a few ps. VASP, in r²SCAN+rVV10 without spin, then relaxed each glass's atoms and volume at 0 K. Springs kept the hot anions from pairing. So fast a quench leaves more disorder than a real glass has, and the composition may really crystallise or unmix.", "cells": 6, "density": {"method": "The volume that VASP's r²SCAN+rVV10 gave after the learned potential's quench.", "known_error": "It was 4% from the measured density (root mean square) in 45 oxide glasses and dense films.", "g_per_cm3": 3.09}, "thermal_conductivity": {"method": "Calculated by the harmonic theory of Allen and Feldman, in r²SCAN+rVV10 without spin, by our plane-wave PAW DFT code. That relaxed each cell's atoms again at its volume, to 0.003 eV/Å, and found its force constants by perturbation theory, at 500 eV and Γ. They were interpolated to 4×4×4 wavevectors, with the long-ranged forces of the Born charges. A mode's diffusivity sums its couplings to the others by the heat flux, and we gave that sum's delta function a Gaussian's standard deviation of 1.5 meV, which is four spacings of the lower half of the modes. The modes have Bose–Einstein statistics, and the structure is frozen at every temperature. Anharmonicity, the long free paths of sound waves, any electrons' heat and a film's interfaces are left out.", "known_error": "It usually reads low, and it failed its check on films. For about 55 bulk oxide glasses at room temperature, it gave a median 0.8 of the measured value, and 0.65 to 1.1 for eight in ten. About a quarter of those were measured as diffusivities, which we multiplied by our own heat capacities. For 19 oxide and nitride films the median was 0.8 too, but that range was 0.5 to 1.6, and it predicted the changes between one laboratory's films no better than assuming none. In–Zn and In–Ga–Zn oxides read 0.45 to 0.75, and no oxide of Hf or Zr could be checked. Other temperatures are nearly unchecked, and the cold values can be much lower still, as Si₃N₄'s was at 100 K.", "numerical_tests": "In tests on three to fourteen oxide cells each, other k-points, a higher cutoff or HSE06 moved the value at 300 K by under 2%. Twice the atoms moved Al₂O₃'s by 2%, and SiO₂'s by −1 ± 8%. VASP's force constants, with our own sum, agreed within 3% in two cells.", "cautions": ["Some of these results are doubtful; see the notes after them."], "at_300_k_w_per_m_k": 0.886, "its_standard_error_over_the_cells": 0.02, "by_cell_at_300_k_w_per_m_k": {"1": 0.926, "2": 0.862, "3": 0.864, "4": 0.864, "5": 0.827, "6": 0.972}, "thermal_diffusivity_at_300_k_mm2_per_s": 0.471, "by_temperature_w_per_m_k": {"100 K": 0.403, "150 K": 0.587, "200 K": 0.719, "250 K": 0.814, "300 K": 0.886, "400 K": 0.982, "500 K": 1.04, "600 K": 1.08}, "notes_on_the_results": {"cautions": ["In cells 3 and 4, some interpolated modes away from Γ are imaginary, and are left out."]}}, "minimum_thermal_conductivity": {"method": "Cahill and Pohl's formula, for comparison, with the speeds of sound from Voigt's averages of VASP's r²SCAN+rVV10 elastic constants. For those a learned potential proposed how the ions follow a strain.", "known_error": "For about 75 oxides and nitrides, the value at 300 K was a median 1.0 times the measured one, and 0.7 to 1.6 for eight in ten. Such cells' Young's moduli average about a fifth under the measured ones, so the speeds are probably a tenth low.", "longitudinal_and_transverse_speeds_km_per_s": [5.95, 3.36], "at_300_k_w_per_m_k": 1.1, "at_high_temperature_w_per_m_k": 1.2}, "thermodynamics": {"method": "Our harmonic sums over the same r²SCAN+rVV10 modes of our DFT code, at constant volume.", "known_error": "They weren't checked against measurements. They leave out anharmonicity, expansion, the glass transition and the configurational entropy.", "heat_capacity_j_per_g_k": {"100 K": 0.22, "150 K": 0.343, "200 K": 0.448, "250 K": 0.536, "300 K": 0.609, "400 K": 0.719, "500 K": 0.791, "600 K": 0.84}, "vibrational_entropy_at_300_k_j_per_k_and_mole_of_atoms": 15.0, "zero_point_energy_mev_per_atom": 97.3}, "vibrations": {"method": "Our sums over the same harmonic r²SCAN+rVV10 modes and Allen–Feldman diffusivities of our DFT code, with the cells pooled. A participation ratio is 1 where all atoms share a mode's energy equally.", "known_error": "They weren't checked against measurements. In four cells of various glasses, VASP's wavenumbers agreed within about 5 cm⁻¹ (root mean square). So small a cell describes the lowest band poorly, and overstates a localised mode's participation ratio.", "columns": ["per cent of the modes", "their mean diffusivity in mm²/s", "per cent of the conductivity at 300 K", "their mean participation ratio at Γ", "per cent of the infrared intensity at Γ, by the Born charges of every cell"], "by_wavenumber_per_cm": {"0 to 100": [6.9, 0.599, 14.1, 0.13, 0.8], "100 to 200": [11.6, 0.654, 25.0, 0.44, 1.2], "200 to 300": [12.4, 0.588, 22.3, 0.47, 1.8], "300 to 400": [12.8, 0.482, 17.0, 0.46, 5.2], "400 to 500": [11.2, 0.361, 9.6, 0.46, 8.2], "500 to 600": [7.0, 0.296, 4.2, 0.37, 5.4], "600 to 700": [7.1, 0.283, 3.3, 0.32, 6.8], "700 to 800": [7.0, 0.196, 1.8, 0.27, 8.5], "800 to 900": [5.3, 0.138, 0.7, 0.15, 13.1], "900 to 1000": [6.7, 0.148, 0.7, 0.15, 22.4], "1000 to 1100": [7.2, 0.225, 0.9, 0.18, 17.2], "1100 to 1200": [4.0, 0.231, 0.4, 0.12, 7.5], "1200 to 1300": [0.5, 0.083, 0.0, 0.03, 1.1], "1300 to 1400": [0.1, 0.037, 0.0, 0.02, 0.2], "1400 to 1500": [0.1, 0.031, 0.0, 0.02, 0.6]}}, "dielectric_response": {"method": "Perturbation theory in r²SCAN+rVV10 by our DFT code, on a shifted 2×2×2 mesh, with the ions' part from the harmonic modes at Γ. One soft mode can dominate that part in a cell, so these are medians over every cell.", "known_error": "These weren't themselves checked against measurements. In 356 oxide cells both constants were a median 2% above those of a method in VASP, whose static constant erred by about 25% against measured oxides. That one was 1.6 to 1.8 times too high for five of nine films with much La or Zr, and only 0.4 to 0.6 of the four highest measured constants, those of Nb₂O₅, SrTa₂O₆, LaLuO₃ and a bismuth borate.", "electronic_dielectric_constant": 2.74, "static_dielectric_constant": 7.62, "mean_born_charges_e": {"Al": 2.72, "Ba": 2.65, "N": -2.05, "O": -1.79, "Si": 3.1}}, "run_times": ["r²SCAN+rVV10 relaxation, perturbation theory with a field and Allen–Feldman sums in our DFT code, 6 runs (97 to 99 atoms): 343 to 428 s each on 16 vCPUs (AMD EPYC)."]}